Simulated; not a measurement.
{"formula": "Mn2P2O7", "space_group": "C2/m", "property": "Bader charges", "method": {"name": "r²SCAN+U (U = 1.7 eV on Mn), with Bader's analysis of the density", "program": "our DFT code", "known_error": "In our tests on over 100 crystals, our DFT code's and VASP's mean charges of an element differed by 0.01 e in the median, and by about 0.3 e at most, in perchlorates, where our DFT code's match a calculation with all the electrons."}, "notes": ["Sites are numbered by element in the order of the structure's list, and are given only where an element's atoms differ by 0.05 e or more.", "A Bader charge is not an oxidation state: in a salt it's usually smaller, and in an alloy it also counts how the atoms share the space.", "Our own script averages the atoms' charges, and gives any maximum of the density on a bond between two like atoms of a non-metal or metalloid to those atoms.", "The remaining notes are on the crystal's structure and ground state.", "In our tests on oxides of divalent Mn or Ni, the gap in r²SCAN with a U was mostly too narrow, by up to 1.8 eV.", "r²SCAN+U can choose the wrong magnetic order, or give one to a crystal that really has none."], "values": {"mean_charges_e": {"Mn": 1.62, "P": 3.9, "O": -1.58}, "charges_of_unlike_sites_e": {"O1": -1.65, "O2": -1.57, "O3": -1.56}, "mean_basin_volumes_Å3": {"Mn": 10.6, "P": 2.7, "O": 14.3}}, "structure": {"cell": {"a": 6.646, "b": 8.599, "c": 4.55, "beta": 102.64}, "sites": [["Mn", "4g", 0, 0.3086, 0], ["P", "4i", 0.2167, 0, 0.4089], ["O", "2c", 0, 0, 0.5], ["O", "4i", 0.3733, 0, 0.7078], ["O", "8j", 0.226, 0.1472, 0.2257]], "relaxed_in": "r²SCAN+U (U = 1.7 eV on Mn)", "starting_structure": "a calculated one from the Materials Project"}, "ground_state": {"method": "r²SCAN+U", "program": "our DFT code", "energy_above_hull_meV_per_atom": 0, "magnetic_order": "antiferromagnetic"}, "run_times": {"this_property": ["Our DFT code, r²SCAN+U single point with Bader charges (22 atoms, 162 k-points, spin-polarised): 29 s on 16 vCPUs (AMD EPYC)."]}}